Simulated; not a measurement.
{"formula": "FeRh2", "space_group": "Cmmm", "property": "Bader charges", "method": {"name": "r²SCAN, with Bader's analysis of the density", "program": "our DFT code", "known_error": "In our tests on over 100 crystals, our DFT code's and VASP's mean charges of an element differed by 0.01 e in the median, and by about 0.3 e at most, in perchlorates, where our DFT code's match a calculation with all the electrons."}, "notes": ["Sites are numbered by element in the order of the structure's list, and are given only where an element's atoms differ by 0.05 e or more.", "A Bader charge is not an oxidation state: in a salt it's usually smaller, and in an alloy it also counts how the atoms share the space.", "Our own script averages the atoms' charges, and gives any maximum of the density on a bond between two like atoms of a non-metal or metalloid to those atoms.", "Electrons between the atoms, as in an electride, count as an atom's unless the density has a maximum there.", "The remaining notes are on the crystal's structure and ground state.", "r²SCAN puts the magnetic metals Cr, Fe and Co too low in energy beside many of their compounds, so one that has been made can seem unstable, most of all where that element is among its competing phases.", "r²SCAN can give a metal moments that are too large, or that the real one lacks, and can choose the wrong order."], "values": {"mean_charges_e": {"Fe": 0.69, "Rh": -0.34}, "charges_of_unlike_sites_e": {"Rh1": -0.24, "Rh2": -0.29, "Rh3": -0.42}, "mean_basin_volumes_Å3": {"Fe": 10.3, "Rh": 14.9}}, "structure": {"cell": {"a": 3.804, "b": 11.499, "c": 3.674}, "sites": [["Fe", "4i", 0, 0.3372, 0], ["Rh", "2a", 0, 0, 0], ["Rh", "2c", 0.5, 0, 0.5], ["Rh", "4j", 0, 0.1672, 0.5]], "relaxed_in": "r²SCAN", "starting_structure": "a calculated one from the Alexandria database"}, "ground_state": {"method": "r²SCAN", "program": "our DFT code", "energy_above_hull_meV_per_atom": 60, "magnetic_order": "antiferromagnetic"}, "run_times": {"this_property": ["Our DFT code, r²SCAN single point with Bader charges (12 atoms, 540 k-points, spin-polarised): 30 s on 16 vCPUs (AMD EPYC)."]}}